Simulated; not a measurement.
{"formula": "In2Se5", "space_group": "I4/m", "property": "lattice thermal conductivity", "of": {"temperature_K": 300}, "method": {"name": "the phonons' Boltzmann equation with three-phonon, four-phonon and isotope scattering, and wave-like tunnelling between branches, on forces from r²SCAN+rVV10", "program": "The DFT code, phono3py 4.13 and FourPhonon 1.3, with our own scripts for the force constants", "known_error": "In our test of r²SCAN near 300 K on 44 crystals that are bonded in three dimensions, it lay typically 13% above single crystals' measured values and 50% above polycrystals', and one in ten was off by a factor of 2."}, "notes": ["The conductivity is a mean over directions, for the perfect lattice as it is at 0 K, whether or not that survives to this temperature.", "The force constants were fitted to the forces in 148 randomly displaced supercells, with Born charges found by perturbation theory with r²SCAN.", "The strongest bonds set the cubic forces' share, which says little of a loosely held atom.", "The carriers' medians are weighted by the heat that each mode carries, and that of the free path needn't be the product of the other two. These medians follow whichever modes still carry the heat, so more scattering can raise them.", "Branches are counted from the lowest at each wavevector.", "The phonons' mesh has 1,782 wavevectors, and a listed mode's share of the heat is that of all its equivalent wavevectors together. The modes nearest Γ also stand for the longer waves that the mesh misses, so their shares, and those of the lowest frequencies, depend on the mesh.", "Tunnelling between branches is in the conductivity, and is left out of the shares of the heat and of the medians.", "An element's sites are numbered in the order in which the structure lists them.", "Wavevectors q are in the reciprocal axes of the conventional cell.", "The remaining notes are on the crystal's structure and ground state.", "The gap in r²SCAN+rVV10 is typically 20 to 30% too narrow, by our tests."], "caution": "The crystal's structure or ground state is in some doubt; see the notes after the results.", "values": {"conductivity_W_per_m_K": 2.5, "conductivity_by_axis_W_per_m_K": {"a": 2.2, "b": 2.2, "c": 3.0}, "isotopically_pure_conductivity_W_per_m_K": 2.5, "conductivity_in_100_nm_grains_W_per_m_K": 1.6, "conductivity_by_axis_within_one_100_nm_grain_W_per_m_K": {"a": 1.4, "b": 1.4, "c": 1.9}, "frequency_below_which_heat_is_carried_in_100_nm_grains_cm-1": {"50%": 40, "90%": 110}, "percent_of_heat_by_the_lowest_three_branches_in_100_nm_grains": 61, "lattice_thermal_diffusivity_mm2_per_s": 1.7, "isochoric_heat_capacity_MJ_per_m3_K": 1.48, "heat_carriers": {"median_free_path_nm": 44, "median_speed_km_per_s": 1.7, "median_lifetime_ps": 22, "percent_of_heat_capacity_that_carries_half_the_heat": 0.88}, "frequency_below_which_heat_is_carried_cm-1": {"50%": 33, "90%": 80}, "percent_of_heat_by_frequency_cm-1": {"0 to 20": 26, "20 to 40": 39, "40 to 60": 14, "60 to 80": 11, "80 to 100": 3, "100 to 120": 1, "120 to 140": 2, "over 140": 4}, "percent_of_heat_by_branch": {"1": 22, "2": 26, "3": 25, "4": 3, "5": 8, "6": 2, "7 to 21": 13}, "modes_that_carry_the_most_heat": [{"branch": 3, "at": "q = (1/9, 0, 0)", "equivalent_wavevectors": 4, "frequency_cm-1": 16, "speed_km_per_s": 3.1, "lifetime_ps": 83, "percent_of_heat": 3.2}, {"branch": 2, "at": "q = (1/9, 0, 1/11)", "equivalent_wavevectors": 8, "frequency_cm-1": 15, "speed_km_per_s": 2.1, "lifetime_ps": 110, "percent_of_heat": 3.2}, {"branch": 3, "at": "q = (1/9, 0, 1/11)", "equivalent_wavevectors": 8, "frequency_cm-1": 21, "speed_km_per_s": 3.2, "lifetime_ps": 46, "percent_of_heat": 3.1}, {"branch": 2, "at": "q = (1/9, 0, 0)", "equivalent_wavevectors": 4, "frequency_cm-1": 9, "speed_km_per_s": 1.8, "lifetime_ps": 180, "percent_of_heat": 2.3}, {"branch": 3, "at": "q = (1/9, 0, 2/11)", "equivalent_wavevectors": 8, "frequency_cm-1": 35, "speed_km_per_s": 3.5, "lifetime_ps": 36, "percent_of_heat": 2.3}, {"branch": 3, "at": "q = (0, 0, 1/11)", "equivalent_wavevectors": 2, "frequency_cm-1": 17, "speed_km_per_s": 4.0, "lifetime_ps": 85, "percent_of_heat": 2.2}, {"branch": 2, "at": "q = (1/9, 1/9, 1/11)", "equivalent_wavevectors": 8, "frequency_cm-1": 17, "speed_km_per_s": 2.1, "lifetime_ps": 85, "percent_of_heat": 2.2}, {"branch": 1, "at": "q = (1/9, 0, 0)", "equivalent_wavevectors": 4, "frequency_cm-1": 8, "speed_km_per_s": 1.6, "lifetime_ps": 220, "percent_of_heat": 2.2}], "heat_capacity_weighted_anharmonic_linewidth_percent_of_frequency": 2.8, "cubic_forces_at_classical_thermal_displacements_percent_of_harmonic": 18, "four_phonon_percent_of_heat_carrying_phonons_scattering": 13, "tunnelling_percent_of_conductivity": 4}, "structure": {"cell": {"a": 7.345, "c": 7.001}, "sites": [["In", "4d", 0, 0.5, 0.25], ["Se", "2a", 0, 0, 0], ["Se", "8h", 0.1874, 0.3115, 0]], "relaxed_in": "r²SCAN+rVV10", "starting_structure": "a calculated one from the Open Quantum Materials Database"}, "ground_state": {"method": "r²SCAN+rVV10", "program": "dft", "energy_above_hull_meV_per_atom": 43, "magnetic_order": "none"}, "notes_on_the_results": {"notes": ["The conductivity would be 15% higher without four-phonon scattering, and unchanged in the relaxation-time approximation.", "Our own correction for the longest sound waves, which phono3py's mesh samples poorly, gives 11% of the conductivity.", "The grains' walls are taken to scatter every phonon. The conductivity in grains includes 0.11 W/(m K) of tunnelling, which was calculated again with the walls' scattering added to the modes' widths. The values by axis within one grain include tunnelling.", "Tunnelling isn't calculated again for the mean values without four-phonon scattering and with one isotope of each element, but is held at 0.10 W/(m K).", "By the fitted force constants, the lowest optical mode at Γ is 50 cm⁻¹, with 71% of its kinetic energy on In and 29% on Se (29% on Se2); and the lowest mode of the waves that double the cell, at q = (1/2, 0, 1/2), is 32 cm⁻¹, moving the atoms mostly perpendicular to c, with 57% of its kinetic energy on Se (31% on Se2 and 26% on Se1) and 43% on In. Under 40 cm⁻¹ the fit can be off by tens of cm⁻¹, and can hide a weak instability. A mode can be low because its atoms are heavy, so these shares needn't show which atom is held most loosely.", "A separate calculation of its harmonic spectrum, by frozen waves, found no imaginary mode at its own wavevectors.", "The remaining notes are on the crystal's structure and ground state.", "Another structure of this formula, one built by analogy with a form of In₂Te₅, in space group Cc, lies 24 meV per atom below the crystal."]}, "run_times": {"this_property": ["Drawing of randomly displaced supercells: 3 s on 4 vCPUs (Intel Xeon).", "r²SCAN+rVV10 single point, 112 runs: from 5 s (35 atoms, 6 k-points) to 20 s (35 atoms, 9 k-points) on 16 vCPUs (AMD EPYC), summing to 21 min.", "r²SCAN+rVV10 single point, 40 runs: from 17 s (21 atoms, 12 k-points) to 32 s (28 atoms, 2×2×2 k-mesh) on 4 vCPUs (AMD EPYC), summing to 15 min.", "r²SCAN DFPT permittivity and Born charges with their ground state (7 atoms, 72 k-points, 6×6×6 k-mesh for the density and further k-points of its own for the field's response): 46 s on 16 vCPUs (AMD EPYC).", "phono3py and FourPhonon, phonon Boltzmann transport with three-phonon scattering and randomly sampled four-phonon processes, after a fit of force constants to given forces (7 atoms, 1,782 three-phonon q-points): 5.0 min on 16 vCPUs (AMD EPYC).", "Together these used 8.3 vCPU-hours."]}}